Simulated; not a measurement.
{"formula": "NbNi2B2", "space_group": "I4/mmm", "property": "magnetic ground state among collinear orders", "method": {"name": "r²SCAN", "program": "dft", "known_error": "On metals of V to Ni other than oxides and halides in our tests, it told rightly whether a magnet has a net moment or is an antiferromagnet in 82 of 96, made strong magnets' net moments 14% too large on average, and gave moments to 13 of 22 that have no magnetic order. Its competing phases and elements may have used any of our builds. Put on one zero, their energies agreed within 0.13 meV per atom in nine of ten, but about one magnetic run in fifty ended in another state."}, "notes": ["The moments are spins alone, and a site's is that within a sphere whose radius is about 0.4 of its atom's shortest bond.", "Plain r²SCAN's moments in the antiferromagnetic metals that we tested were about right where the measured ones are large, but 1 to 2 μB too high where those are about 2 μB or less. Plain r²SCAN also gives moments, small or large, to many metals that have no magnetic order."], "caution": "Some of these results are doubtful; see the notes after them.", "values": {"magnetic_order": "antiferromagnetic", "kind_of_order_is_decided_in_this_method": false, "net_moment_μB_per_formula_unit": 0.0, "site_moments_μB": {"Ni": [0.16, -0.16]}, "list_of_orders": [{"order": "the ground state's order (spins opposed in half of the Ni–Ni pairs at 2.35 Å and all at 4.36 Å)", "energy_meV_per_magnetic_atom": -3.2}, {"order": "spins opposed in half of the Ni–Ni pairs at 2.35 Å and none at 4.36 Å", "energy_meV_per_magnetic_atom": -2.9}, {"order": "no moments", "energy_meV_per_magnetic_atom": -0.9}, {"order": "parallel spins (0.3 μB on Ni)", "energy_meV_per_magnetic_atom": 0}]}, "structure": {"cell": {"a": 3.326, "c": 8.725}, "sites": [["Nb", "2a", 0, 0, 0], ["Ni", "4d", 0, 0.5, 0.25], ["B", "4e", 0, 0, 0.3983]], "relaxed_in": "r²SCAN", "starting_structure": "a calculated one from the Alexandria database"}, "ground_state": {"method": "r²SCAN", "program": "dft", "energy_above_hull_meV_per_atom": 13}, "notes_on_the_results": {"notes": ["By their coarse meshes of k-points, the list's energies can be several meV off.", "The magnetic order is undecided, since the lowest states are too close to rank with confidence. One of them has a net moment of 0.6 μB per formula unit, and the values are for another. Spins are opposed in half of the Ni–Ni pairs at 2.35 Å and in all at 3.33 Å. DFT often gives a metal weak moments that the real one lacks, so this one's may not be real.", "This is the lowest state found from nine collinear starts. The list's distances and energies, per Ni, are from rougher runs with fewer k-points, on the structure relaxed from parallel spins. With the two compared states relaxed and with the full k-points, this state lies 2.8 meV per Ni below parallel spins. The list leaves out further states, from 0.0 up."]}}